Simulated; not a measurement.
{"formula": "SiSe", "space_group": "Cmc2_1", "property": "spontaneous polarisation and its reversal", "method": {"name": "r²SCAN+rVV10, with a search for a non-polar structure from which the Berry phase could be followed, at 0 K", "program": "The DFT code, with our own scripts for that search", "known_error": "In our tests on eight crystals a second program repeated the reference's energy within about 4 meV per atom, but those references all had sound paths to their crystals, and lay less than 200 meV per atom above them."}, "notes": ["The reference was relaxed with its symmetry held, and is given with its own axes, origin and order of sites."], "caution": "Some of these results are doubtful; see the notes after them.", "structure": {"cell": {"a": 3.506, "b": 14.032, "c": 3.967}, "sites": [["Si", "4a", 0, 0.0457, 0], ["Se", "4a", 0, 0.3493, 0.4433]], "relaxed_in": "r²SCAN+rVV10", "starting_structure": "a calculated one from the Alexandria database"}, "values": {"spontaneous_polarisation_μC_per_cm2": null, "switching_barrier_upper_bound_meV_per_atom": null, "polar_well_depth_upper_bound_meV_per_atom": 1.4, "ideal_switching_field_upper_bound_MV_per_cm": null, "reference_energy_above_the_crystal_meV_per_atom": 1.4, "reference_structure": {"space_group": "Cmcm", "cell": {"a": 3.506, "b": 14.107, "c": 3.97}, "sites": [["Si", "4c", 0, 0.0457, 0.25], ["Se", "4c", 0, 0.6513, 0.25]]}}, "ground_state": {"method": "r²SCAN+rVV10", "program": "dft", "energy_above_hull_meV_per_atom": 47, "magnetic_order": "none"}, "notes_on_the_results": {"notes": ["No polarisation or barrier is given. The reference is a non-polar structure halfway to the reversed crystal, but it has no gap, or one under 0.15 eV, in r²SCAN+rVV10 (whose gaps are usually too narrow). Each atom is taken straight to a nearby place of its kind in the reversed copy, so routes on which a group turns far, and most on which layers slide, aren't tried.", "The search went on to far references, which take a large shear, or a shift of over 1.2 Å for some atom or 0.56 Å as a root mean square, but any that DFT was given couldn't be relaxed, or changed too far as it relaxed.", "The remaining notes are on the crystal's structure and ground state.", "At its size, the gap in r²SCAN+rVV10 is typically 20 to 40% too narrow, by our tests, and can be under half the real one."]}, "run_times": {"this_property": ["r²SCAN+rVV10 relaxation, 4 runs (4 atoms): from 11 s (216 k-points, 5 steps) to 33 s (192 k-points, 21 steps) on 4 vCPUs (AMD EPYC), summing to 74 s.", "r²SCAN+rVV10 relaxation (4 atoms, 2,240 k-points, 3 steps): 11 s on 16 vCPUs (AMD EPYC).", "r²SCAN+rVV10 single point with band energies, 2 runs (4 atoms, 450 k-points): 6 s (bands at 364 k-points) and 11 s (bands at 1,213 k-points) on 16 vCPUs (AMD EPYC).", "r²SCAN+rVV10 single point with band energies (4 atoms, 450 k-points, bands at 8 k-points): 9 s on 4 vCPUs (AMD EPYC).", "r²SCAN+rVV10 single point (4 atoms, 490 k-points): 7 s on 4 vCPUs (AMD EPYC).", "Together these used 13 vCPU-minutes."]}}